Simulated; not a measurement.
{"formula": "CsInVBr6", "space_group": "P312", "property": "electric field gradients and quadrupole couplings", "method": {"name": "r²SCAN+U+rVV10 (U = 1 eV on V)", "program": "dft", "known_error": "In our tests on 74 crystals, none a known magnet or with a U, 83 quadrupole couplings lay typically 10% from the measured ones, but small ones can be far off, and in four salts with nearly degenerate d orbitals Fe's Mössbauer splittings were mostly 1.6 to 3 times too large."}, "notes": ["The gradients are for atoms at rest. Vzz is the tensor's principal value of largest size. A coupling is the size of eQVzz/h, for the isotope's tabulated quadrupole moment Q (Stone, IAEA, INDC(NDS)-0833, 2021).", "Spin–orbit coupling is left out, which can move the gradients at and beside In. In our tests it moved some heavy elements' by next to nothing, and Bi's in Bi₂Se₃ by over half.", "The gradients are those of the magnetic state, whose order, uneven filling of the orbitals or slight distortion can give a site a gradient or an asymmetry that the structure's symmetry forbids. Where it makes a site's atoms differ, the largest is given. An NQR line leaves out the hyperfine field of that order, which would split it.", "The remaining notes are on the crystal's structure and ground state.", "In our tests on five chlorides and bromides, the gap in r²SCAN with a U was up to 1.5 eV too narrow.", "r²SCAN+U+rVV10 can choose the wrong magnetic order, or give one to a crystal that really has none."], "caution": "Some of these results are doubtful; see the notes after them.", "values": {"sites": {"Cs": {"Vzz_1e21_V_per_m2": -6.88, "asymmetry": 0.0, "isotope": "133Cs", "quadrupole_coupling_size_MHz": 0.571, "highest_NQR_line_MHz": 0.122}, "In": {"Vzz_1e21_V_per_m2": 0.48, "asymmetry": 0.07, "isotope": "115In", "quadrupole_coupling_size_MHz": 8.88, "highest_NQR_line_MHz": 1.48}, "V": {"Vzz_1e21_V_per_m2": 0.191, "asymmetry": 0.1, "isotope": "51V", "quadrupole_coupling_size_MHz": 0.241, "highest_NQR_line_MHz": 0.052}, "Br": {"Vzz_1e21_V_per_m2": -21.0, "asymmetry": 0.91, "Vzz_axis": "at 88° to its shortest bond (to V)", "isotope": "79Br", "quadrupole_coupling_size_MHz": 156, "highest_NQR_line_MHz": 88.3}}}, "structure": {"cell": {"a": 6.834, "c": 8.176}, "sites": [["Cs", "1a", 0, 0, 0], ["In", "1d", "1/3", "2/3", 0.5], ["V", "1f", "2/3", "1/3", 0.5], ["Br", "6l", 0.3644, 0.0056, 0.3137]], "relaxed_in": "r²SCAN+U+rVV10 (U = 1 eV on V)", "starting_structure": "a calculated one from the Alexandria database"}, "ground_state": {"method": "r²SCAN+U+rVV10", "program": "dft", "energy_above_hull_meV_per_atom": 46, "magnetic_order": "antiferromagnetic"}, "notes_on_the_results": {"notes": ["By Löwdin's projections, Br's p orbital along the axis of Vzz holds 1.93 electrons, and the two across it 1.74 each on average. These counts move charge from anions to cations, so they compare only between sites with like neighbours, and to about 0.03 electron. In our tests an imbalance of under 0.2 electron followed the gradient poorly.", "Where the asymmetry is near 1, Vzz's sign and axis say little."]}, "run_times": {"this_property": ["r²SCAN+U+rVV10 single point with electric field gradients (18 atoms, 90 k-points, spin-polarised): 87 s on 16 vCPUs (Intel Xeon).", "r²SCAN+U+rVV10 single point (18 atoms, 90 k-points, spin-polarised): 31 s on 16 vCPUs (AMD EPYC).", "Together these used 31 vCPU-minutes."]}}